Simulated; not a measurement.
{"formula": "Sr5CaAl2O8F2", "space_group": "Fmm2", "property": "Bader charges", "method": {"name": "r²SCAN, with Bader's analysis of the density", "program": "our DFT code", "known_error": "In our tests on over 100 crystals, our DFT code's and VASP's mean charges of an element differed by 0.01 e in the median, and by about 0.3 e at most, in perchlorates, where our DFT code's match a calculation with all the electrons."}, "notes": ["Sites are numbered by element in the order of the structure's list, and are given only where an element's atoms differ by 0.05 e or more.", "A Bader charge is not an oxidation state: in a salt it's usually smaller, and in an alloy it also counts how the atoms share the space.", "Our own script averages the atoms' charges, and gives any maximum of the density on a bond between two like atoms of a non-metal or metalloid to those atoms.", "The remaining notes are on the crystal's structure and ground state.", "The gap in r²SCAN is typically 20 to 30% too narrow, by our tests."], "structure": {"cell": {"a": 9.514, "b": 11.077, "c": 9.41}, "sites": [["Sr", "4a", 0, 0, 0], ["Sr", "8b", 0.25, 0.25, 0.0903], ["Sr", "8d", 0.1678, 0, 0.3359], ["Ca", "4a", 0, 0, 0.6623], ["Al", "8c", 0, 0.2497, 0.3366], ["O", "8c", 0, 0.1471, 0.4831], ["O", "8c", 0, 0.1466, 0.1934], ["O", "16e", 0.1418, 0.1473, 0.8327], ["F", "8d", 0.2441, 0, 0.5872]], "relaxed_in": "r²SCAN", "starting_structure": "a calculated one from the Materials Project"}, "values": {"mean_charges_e": {"Sr": 1.6, "Ca": 1.6, "Al": 2.53, "O": -1.62, "F": -0.87}, "charges_of_unlike_sites_e": {"Sr1": 1.58, "Sr2": 1.63, "Sr3": 1.58}, "mean_basin_volumes_Å3": {"Sr": 15.8, "Ca": 11.6, "Al": 3.5, "O": 15.6, "F": 12.7}}, "ground_state": {"method": "r²SCAN", "program": "our DFT code", "energy_above_hull_meV_per_atom": 9, "magnetic_order": "none"}, "run_times": {"this_property": ["Our DFT code, r²SCAN single point with Bader charges (18 atoms, 192 k-points): 34 s on 4 vCPUs (AMD EPYC)."]}}